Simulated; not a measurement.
{"formula": "HgCd3Se4", "space_group": "Pmn2_1", "property": "large polarons", "method": {"name": "r²SCAN+rVV10, by Fröhlich's model and Feynman's solution of it, from the band masses, the Born charges and the vibrations at Γ, with the response to a field in r²SCAN", "program": "dft", "known_error": "In our tests on six simple semiconductors and halides, the electrons' coupling lay within 20% of the value that follows from measurements in five (listed by Devreese, arXiv:cond-mat/0004497) and was half of it in CuCl (whose measured phonon we took from memory), and holes, edges of d or f bands and compounds of Pb, Bi or Po weren't tested."}, "notes": ["Spin–orbit coupling is left out. Where an edge is made of the levels of Hg or Se, other than s levels, it can change that carrier's mass severalfold, and the other values change with the mass.", "Masses are in electron masses, at the polar phonons' energy from each band edge, and α is the Fröhlich coupling. The model leaves out short-range forces, which can trap a carrier whatever its α.", "The remaining notes are on the crystal's structure and ground state.", "Without spin–orbit coupling, a narrow gap in r²SCAN+rVV10 of a compound of Sb, Te, Hg or Tl can be too wide as well as too narrow.", "With spin–orbit coupling a gap in r²SCAN+rVV10 is usually too narrow, so it needn't be nearer the real one than the gap without."], "caution": "Some of these results are doubtful; see the notes after them.", "structure": {"cell": {"a": 8.643, "b": 7.488, "c": 7.061}, "sites": [["Hg", "2a", 0, 0.1661, 0], ["Cd", "2a", 0, 0.8335, 0.5008], ["Cd", "4b", 0.25, 0.6665, 0.0006], ["Se", "2a", 0, 0.1665, 0.6222], ["Se", "2a", 0, 0.8311, 0.1261], ["Se", "4b", 0.2485, 0.6658, 0.626]], "relaxed_in": "r²SCAN+rVV10", "starting_structure": "a calculated one from the Alexandria database"}, "values": {"electron_frohlich_coupling": 0.352, "electron_polaron_binding_meV": 7.1, "electron_polaron_mass_m_e": 0.071, "hole_frohlich_coupling": 1.1, "hole_polaron_binding_meV": 22, "hole_polaron_mass_m_e": 1.1, "mean_longitudinal_polar_phonon_meV": 20}, "ground_state": {"method": "r²SCAN+rVV10", "program": "dft", "energy_above_hull_meV_per_atom": 11, "magnetic_order": "none"}, "notes_on_the_results": {"notes": ["ε∞ is 7.40 and ε₀ is 12.0, and 1/ε∞ − 1/ε₀, as a mean over directions, is 0.0515. The longitudinal polar modes that screen most lie between 14 and 25 meV.", "Electrons, at Γ: the conductivity mass is 0.066, and α uses ⟨√m⟩² = 0.065. Summed over the polar modes, α is 0.35, and with a mean phonon of 20 meV the length √(ħ/2mω) is 54.0 Å. The polaron is bound by 7.1 meV, and its mass is 0.071.", "Holes, at Γ: the conductivity mass is 0.90, and α uses ⟨√m⟩² = 0.63, over 2 bands. Summed over the polar modes, α is 1.10, and with a mean phonon of 20 meV the length √(ħ/2mω) is 17.3 Å. The polaron is bound by 22.5 meV, and its mass is 1.1. With the band's anisotropy, the coupling adds to the polaron's mass, to first order, as α = 1.30 would in a round band. By direction and band, the masses run from about 0.067 to 1.6 or more, so one mass stands for them only roughly.", "Each band within 0.12 eV of an edge is calculated out to 0.4 Å⁻¹ from it, and interpolated smoothly between the calculated directions. The conductivity mass is from the carriers' mean squared speed in those bands, by Boltzmann's weights. Their kT is set to two fifths of the phonons' energy, so that a parabolic band's current would be carried at that energy.", "For the coupling and the range of masses, a band is taken as a parabola in each direction, which understates α and the polaron's mass where it flattens further out. Where it doesn't reach the phonons' energy, the parabola is fitted where it comes nearest to that, and is rough. In the coupling, a split-off band counts by its Boltzmann factor at 300 K, or is left out if it's over 0.04 eV away and flat in some direction. A polaron's mass is the conductivity mass times the factor that Feynman's whole solution gives for the ellipsoid that best fits its band.", "With so narrow a calculated gap, ε∞ and a light band's mass can be far off, and the polarons' values with them.", "The remaining notes are on the crystal's structure and ground state.", "The ground state's band edges weren't searched for again with spin–orbit coupling, so its gap with that may be too wide."]}, "run_times": {"this_property": ["r²SCAN+rVV10 finite-difference Γ-point phonons with their ground state (16 atoms, 96 k-points): 6.8 min on 16 vCPUs (AMD EPYC).", "r²SCAN DFPT permittivity and Born charges with their ground state (16 atoms, 96 k-points, further k-points of its own for the field's response): 2.7 min on 16 vCPUs (AMD EPYC).", "r²SCAN+rVV10 single point with band energies (16 atoms, 54 k-points, bands at 56 k-points): 25 s on 16 vCPUs (AMD EPYC).", "Together these used 2.6 vCPU-hours."]}}